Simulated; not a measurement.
{"formula": "V7Cr", "space_group": "I4/mmm", "property": "surface energy and work function", "of": {"face": "(1 1 0)", "terminations": ["V3Cr, with 4 V at 1.48 Å beneath it as cut", "4 V, with V3Cr at 1.48 Å beneath it as cut"]}, "method": {"name": "r²SCAN on a slab", "program": "dft"}, "notes": ["The cut breaks 51.2 V–V (2.54 to 2.96 Å) and 17.1 V–Cr (2.54 to 2.96 Å) bonds per nm², for the two new faces together.", "The slab's two sides differ, so its energy and stress are their means, and any pair of numbers is in the order of the terminations.", "The slab is bare and stoichiometric. A learned potential (PET-OMat) chose its cut and starting positions, from which r²SCAN relaxed it, with its middle held.", "The remaining notes are on the crystal's structure and ground state.", "r²SCAN puts the magnetic metals Cr, Fe and Co too low in energy beside many of their compounds, so one that has been made can seem unstable, most of all where that element is among its competing phases."], "caution": "Some of these results are doubtful; see the notes after them.", "values": {"mean_surface_energy_J_per_m2": null, "work_function_eV": null}, "structure": {"cell": {"a": 4.186, "c": 11.874}, "sites": [["V", "2a", 0, 0, 0], ["V", "4e", 0, 0, 0.2489], ["V", "8g", 0, 0.5, 0.1218], ["Cr", "2b", 0, 0, 0.5]], "relaxed_in": "r²SCAN", "starting_structure": "a calculated one from the Alexandria database", "slab": {"atoms": 32, "thickness_A": 11.8, "surface_cell": {"a": 5.92, "b": 6.63, "gamma": 116.5}}}, "ground_state": {"method": "r²SCAN", "program": "dft", "energy_above_hull_meV_per_atom": 17, "magnetic_order": "antiferromagnetic", "kind_of_order_is_decided_in_this_method": false}, "notes_on_the_results": {"notes": ["Those differ slightly, which adds to the error of any difference between the runs, and can by itself fail a check.", "The slab, or the cell that it's set against, may not have kept the crystal's state of spins and orbitals. So its figures are unreliable, and none is given as a value.", "The remaining notes are on the crystal's structure and ground state.", "The magnetic order is undecided, since the lowest states are too close to rank with confidence. DFT often gives a metal weak moments that the real one lacks, so this one's may not be real."], "on_the_method": {"known_error": "None applies, since it gives no value."}}, "run_times": {"this_property": ["The learned potential PET-OMat, first guess at the structure, which DFT may not use (8 atoms): 8 s on 4 vCPUs (Intel Xeon).", "The learned potential PET-OMat, screening and relaxations of candidate slabs, 4 runs (at most 96 atoms): from 25 s (1 face) to 1.9 min (14 faces) on 16 vCPUs (AMD EPYC), summing to 3.7 min.", "r²SCAN relaxation in a fixed cell, 2 runs (spin-polarised, cell with vacuum): 63 s (16 atoms, 81 k-points, 6 steps) and 46 min (48 atoms, 30 k-points, 19 steps) on 16 vCPUs (Intel Xeon).", "r²SCAN single point, 8 runs (spin-polarised): from 51 s (16 atoms, 169 k-points, cell with vacuum) to 11 min (48 atoms, 63 k-points, cell with vacuum) on 16 vCPUs (Intel Xeon), summing to 31 min.", "r²SCAN relaxation in a fixed cell, with its SCF unconverged, 2 runs (spin-polarised, cell with vacuum): 14 min (24 atoms, 81 k-points) and 20 min (32 atoms, 49 k-points) on 16 vCPUs (Intel Xeon).", "r²SCAN relaxation in a fixed cell, 2 runs (spin-polarised, cell with vacuum): 64 min (24 atoms, 81 k-points, 6 steps) and 89 min (32 atoms, 49 k-points, 7 steps) on 32 vCPUs (Intel Xeon).", "Together these used 112 vCPU-hours.", "These runs were for 4 cuts of its faces together."]}}